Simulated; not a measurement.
{"formula": "RbBiSeS", "space_group": "R3m", "property": "spin–orbit splittings at the band edges", "method": {"name": "r²SCAN with spin–orbit coupling", "program": "dft", "known_error": "In our tests on 11 semiconductors with no atom heavier than tellurium, r²SCAN's split-off energies were typically 5% under the measured ones (in Carrier and Wei, arXiv:cond-mat/0403409), while its gaps are usually too narrow, and its spin splittings have had only one test against measurement (Sakano et al., arXiv:1205.3005)."}, "notes": ["The bands, and so the gap, were made self-consistent with spin–orbit coupling, with no atom moved.", "Coordinates of k are in the reciprocal axes of the conventional cell.", "The remaining notes are on the crystal's structure and ground state.", "Without spin–orbit coupling, the gap in r²SCAN+rVV10 of a compound of Pb, Bi or Po can be far wider than the real one, as it is in PbTe and Bi₂Te₃.", "With spin–orbit coupling a gap in r²SCAN+rVV10 is usually too narrow, so it needn't be nearer the real one than the gap without."], "values": {"r²SCAN_gap_without_the_coupling_eV": 1.61, "r²SCAN_gap_with_the_coupling_eV": 1.05, "valence_top_at": "near k = (0.19, 0.19, 1.5)", "conduction_bottom_at": "zone-boundary point k = (0, 0, 1.5)", "valence_spin_splitting_meV": 81, "conduction_spin_splitting_meV": 0, "conduction_spin_splitting_coefficient_α_eV_Å": 0.06}, "structure": {"cell": {"a": 4.206, "c": 23.455}, "sites": [["Rb", "3a", 0, 0, 0], ["Bi", "3a", 0, 0, 0.4933], ["Se", "3a", 0, 0, 0.2311], ["S", "3a", 0, 0, 0.7614]], "relaxed_in": "r²SCAN+rVV10", "starting_structure": "a calculated one from the Open Quantum Materials Database"}, "ground_state": {"method": "r²SCAN+rVV10", "program": "dft", "energy_above_hull_meV_per_atom": 3, "magnetic_order": "none"}, "notes_on_the_results": {"notes": ["Without the coupling, neither edge is a threefold level that lies clear of the other bands, so no split-off energy is given.", "Spins at the valence edge: the band's two branches lie 81 meV apart. The edge is a valley away from the k-points at which time reversal makes them meet, so it has no linear coefficient. Of such points the band comes nearest to the edge at the zone-boundary point k = (0, 0, 1.5), 368 meV lower, near which its branches part by 2αk, with α of 0.60 eV Å across [0 0 1] and next to nothing along it.", "Spins at the conduction edge: the band's two branches lie within 1 meV of each other. Near the zone-boundary point k = (0, 0, 1.5) they part by 2αk, with a linear coefficient α of 0.06 eV Å across [0 0 1] and next to nothing along it. The spins circle round the point at right angles to k, in Rashba's pattern. Their component along any one axis makes up at most 50% of their squared length, with each direction of k weighted by its splitting squared. Rashba's pattern makes up 100% of the spins' squared length, with the same weights."]}, "run_times": {"this_property": ["r²SCAN single point, 2 runs (4 atoms): 6 s (100 k-points) and 7 s (392 k-points) on 4 vCPUs.", "r²SCAN single point with band energies, 3 runs (4 atoms, 100 k-points): from 6 s (bands at 69 k-points) to 7 s (bands at 15 k-points) on 4 vCPUs, summing to 19 s.", "r²SCAN+SOC single point with band energies (4 atoms, 100 k-points, with a search for the band edges over many further k-points): 9 s on 16 vCPUs (AMD EPYC).", "Together these used 4.5 vCPU-minutes."]}}